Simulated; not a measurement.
{"formula": "Ba2SrSbO6", "space_group": "Fm-3m", "property": "band gap", "method": {"name": "HSE06, without phonons or spin–orbit coupling", "program": "The DFT code, with its own PAW data", "known_error": "We have no test on such magnets, and in our tests on 44 magnetic insulators of 3d metals HSE06 missed the measured gap by 0.7 eV on average."}, "notes": ["HSE06 with spin–orbit coupling isn't set up here for magnets.", "Spin–orbit coupling, which is left out, may change this gap.", "The remaining notes are on the crystal's structure and ground state.", "r²SCAN can give a metal moments that are too large, or that the real one lacks, and can choose the wrong order."], "caution": "The crystal's structure or ground state is in some doubt; see the notes after the results.", "values": {"band_gap_eV": 0.25, "gap_type": null, "least_direct_gap_eV": null, "band_gap_with_spin_orbit_eV": null, "sizes_of_the_largest_moments_within_atomic_spheres_μB": {"O": 0.18}}, "structure": {"cell": {"a": 8.698}, "sites": [["Ba", "8c", 0.25, 0.25, 0.25], ["Sr", "4a", 0, 0, 0], ["Sb", "4b", 0.5, 0.5, 0.5], ["O", "24e", 0.2731, 0, 0]], "relaxed_in": "r²SCAN", "starting_structure": "a calculated one from the Open Quantum Materials Database"}, "ground_state": {"method": "r²SCAN", "program": "dft", "energy_above_hull_meV_per_atom": 61, "band_gap_eV": 0.0, "band_gap_with_spin_orbit_eV": 0.0, "magnetic_order": "ferromagnetic"}, "notes_on_the_results": {"notes": ["By itself the majority spin has a gap of 5.96 eV, and the minority spin one of 0.25.", "The band edges were sought over the whole zone, but the least direct gap wasn't.", "HSE06's state is the lowest that the DFT code found in a search among other orbitals, spin states and valences, in the ground state's cell and magnetic order.", "It lies 6.8 meV per atom below the state that HSE06 reaches without a search, which has no gap.", "Its electrons have less symmetry than the structure, which wasn't relaxed in that state.", "A distortion would probably widen the gap.", "The search can miss a lower state, and doesn't try orders of the charges or orbitals that need a larger cell.", "The gap is from a k-mesh of 125 points, and changes by under 1% on one of 343.", "The remaining notes are on the crystal's structure and ground state.", "The crystal's carriers and moments are those of holes in its anions' p bands. A functional without exact exchange spreads such holes too far, and so can a hybrid on the same symmetric structure. A real crystal would probably trap them, on single anions or in bonds between two, and not be a magnetic metal."]}, "run_times": {"this_property": ["HSE06 single point (10 atoms, 5×5×5 k-mesh, spin-polarised): 26 s on 16 vCPUs (Intel Xeon).", "HSE06 search for a lower state of the electrons (10 atoms, 5×5×5 k-mesh, spin-polarised): 10 min on 16 vCPUs (Intel Xeon).", "HSE06 single point with a search for the band edges (10 atoms, 5×5×5 k-mesh, spin-polarised): 30 s on 16 vCPUs (Intel Xeon).", "HSE06 single point with a search for the band edges, on a denser k-mesh (10 atoms, 7×7×7 k-mesh, spin-polarised): 94 s on 16 vCPUs (Intel Xeon).", "Together these used 3.3 vCPU-hours."]}}